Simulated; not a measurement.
{"formula": "AgZn2WO6", "space_group": "P2_1/c", "property": "Bader charges", "method": {"name": "r²SCAN, with Bader's analysis of the density", "program": "our DFT code", "known_error": "In our tests on over 100 crystals, our DFT code's and VASP's mean charges of an element differed by 0.01 e in the median, and by about 0.3 e at most, in perchlorates, where our DFT code's match a calculation with all the electrons."}, "notes": ["Sites are numbered by element in the order of the structure's list, and are given only where an element's atoms differ by 0.05 e or more.", "A Bader charge is not an oxidation state: in a salt it's usually smaller, and in an alloy it also counts how the atoms share the space.", "Our own script averages the atoms' charges, and gives any maximum of the density on a bond between two like atoms of a non-metal or metalloid to those atoms.", "The values leave out spin–orbit coupling.", "The remaining notes are on the crystal's structure and ground state.", "r²SCAN can choose the wrong magnetic order, or give one to a crystal that really has none."], "caution": "The crystal's structure or ground state is in some doubt; see the notes after the results.", "structure": {"cell": {"a": 5.199, "b": 5.17, "c": 9.697, "beta": 119.71}, "sites": [["Ag", "2a", 0, 0, 0], ["Zn", "4e", 0.2158, 0.0154, 0.7372], ["W", "2d", 0.5, 0, 0.5], ["O", "4e", 0.1715, 0.1302, 0.3004], ["O", "4e", 0.2318, 0.6579, 0.0542], ["O", "4e", 0.467, 0.1957, 0.1015]], "relaxed_in": "r²SCAN", "starting_structure": "a calculated one from the Materials Project"}, "values": {"mean_charges_e": {"Ag": 1.05, "Zn": 1.38, "W": 3.14, "O": -1.16}, "charges_of_unlike_sites_e": {"O1": -1.22, "O2": -1.12, "O3": -1.14}, "mean_basin_volumes_Å3": {"Ag": 14.9, "Zn": 9.6, "W": 8.6, "O": 11.8}}, "ground_state": {"method": "r²SCAN", "program": "our DFT code", "energy_above_hull_meV_per_atom": 105, "magnetic_order": "antiferromagnetic"}, "notes_on_the_results": {"notes": ["The remaining notes are on the crystal's structure and ground state.", "Another structure of this formula, one from the Materials Project in space group C2/m, lies 15 meV per atom below the crystal.", "Without a U, the gap in r²SCAN of a compound with moments on an open d shell can be several times too narrow."]}, "run_times": {"this_property": ["Our DFT code, r²SCAN single point with Bader charges (40 atoms, 200 k-points, spin-polarised): 56 s on 16 vCPUs (AMD EPYC)."]}}